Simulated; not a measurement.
{"formula": "Ba3Pt", "space_group": "Cmcm", "property": "relaxed structure and formation energy", "method": {"name": "r²SCAN+rVV10", "program": "our DFT code", "known_error": "On layered crystals in our tests, it missed measured formation enthalpies by 0.08 eV per atom and volumes by 1.9% on average. Its competing phases and elements may have used any of our builds. Put on one zero, their energies agreed within 0.13 meV per atom in nine of ten, but about one magnetic run in fifty ended in another state."}, "notes": ["The values with spin–orbit coupling rest on a further run, with no atom moved. All the others leave it out. In our tests on six compounds, our DFT code and VASP differed by 0.01 eV per atom on average in the coupling's effect on the formation energy.", "The hull is built from a list of measured and predicted phases of these elements, in the same method. Most of those were relaxed by a learned potential and then loosely by DFT, which in a few left the potential's cell as it was.", "In our tests the cohesive energies of 22 transition metals missed by 0.4 eV per atom on average, and a compound carries its elements' errors in proportion.", "The states at the Fermi level are averaged over about 0.1 eV.", "A label such as Ba1 counts that element's sites, in the structure's order.", "The formation energy is relative to bcc Ba and fcc Pt."], "values": {"formation_energy_eV_per_atom": -0.471, "energy_above_hull_meV_per_atom": 63, "cohesive_energy_eV_per_atom": 3.67, "band_gap_eV": 0.0, "states_at_fermi_level_per_eV_per_atom": 0.61, "unenhanced_sommerfeld_coefficient_mJ_per_K2_per_mol_of_atoms": 1.45, "density_g_per_cm3": 5.8, "volume_Å3_per_atom": 43.45, "magnetic_order": "none", "formation_energy_with_spin_orbit_eV_per_atom": -0.445, "band_gap_with_spin_orbit_eV": 0.0, "states_at_fermi_level_with_spin_orbit_per_eV_per_atom": 0.57, "dimensions_of_bonding": 2, "is_polar": false, "nearest_neighbours_Å": {"Ba–Pt": 3.09}, "neighbours": {"Ba1": "2 Pt at 3.09 Å (90° apart) and 6 Ba (4 at 4.21 and 2 at 4.24 Å)", "Ba2": "3 Pt (2 at 3.31 and 1 at 3.74 Å, the nearest two 83° apart) and 6 Ba at 3.76 to 4.24 Å", "Pt": "8 Ba (2 at 3.09, 4 at 3.31 and 2 at 3.74 Å)"}, "lowest_mixture_of_other_formulas": [{"formula": "Ba4Pt", "space_group": "Cmmm", "share_of_atoms": 0.625, "formation_energy_eV_per_atom": -0.428, "structure_is_from": "OQMD"}, {"formula": "Ba2Pt", "space_group": "R-3m", "share_of_atoms": 0.375, "formation_energy_eV_per_atom": -0.668, "structure_is_from": "Alexandria"}], "energy_above_that_mixture_meV_per_atom": 47}, "structure": {"cell": {"a": 4.375, "b": 14.786, "c": 10.746}, "sites": [["Ba", "4c", 0, 0.093, 0.25], ["Ba", "8f", 0, 0.3497, 0.075], ["Pt", "4c", 0, 0.7404, 0.25]], "relaxed_in": "r²SCAN+rVV10", "before_relaxation": {"source": "a calculated one from the Open Quantum Materials Database", "space_group": "Cmcm", "cell": {"a": 4.465, "b": 14.667, "c": 10.667}, "sites": [["Ba", "4c", 0, 0.0857, 0.25], ["Ba", "8f", 0, 0.3495, 0.072], ["Pt", "4c", 0, 0.7391, 0.25]]}}, "notes_on_the_results": {"notes": ["DFT reaches this structure both by itself and after a learned potential has taken the relaxation's first steps. No distortion of lower symmetry was looked for, except any that an order of spins or orbitals brings, so the crystal may be unstable against one.", "The strongest bonds, judged by their lengths, form layers, and the shortest contact between those is Ba–Ba at 4.61 Å.", "The crystal lies 63 meV per atom above another structure of this formula, one from our own calculations in space group R-3. That structure has a formation energy of −0.534 eV per atom and 50.6 Å³ per atom, and is listed with 8 atoms in its primitive cell. On its own mesh of k-points, that structure's gap is zero in r²SCAN+rVV10.", "No lower state came from starting with parallel or opposed spins."]}, "run_times": {"relaxation_and_ground_state": ["The learned potential PET-MAD, first guess at the structure, which DFT may not use (8 atoms): 14 s on 4 vCPUs (AMD EPYC).", "Our DFT code, r²SCAN+rVV10 single point, 3 runs (8 atoms): from 16 s (120 k-points, light settings) to 85 s (24 k-points, spin-polarised) on 4 vCPUs (Intel Xeon), summing to 2.9 min.", "Our DFT code, r²SCAN+rVV10 single point, 8 runs (spin-polarised, light settings): from 8 s (8 atoms, 120 k-points) to 56 s (16 atoms, 60 k-points) on 16 vCPUs, summing to 2.8 min.", "Our DFT code, r²SCAN+rVV10 relaxation, 2 runs (8 atoms): 13 s (120 k-points, 6 steps) and 17 s (288 k-points, 3 steps) on 16 vCPUs.", "Our DFT code, r²SCAN+rVV10 relaxation (8 atoms, 48 k-points, 4 steps): 35 s on 4 vCPUs (Intel Xeon).", "Our DFT code, r²SCAN+rVV10 single point with band energies (8 atoms, 144 k-points, bands at 140 k-points): 13 s on 16 vCPUs (Intel Xeon).", "Our DFT code, r²SCAN+rVV10 single point with density of states (8 atoms, 81 k-points, 648-point k-mesh for the density of states): 14 s on 16 vCPUs (Intel Xeon).", "Our DFT code, r²SCAN+rVV10+SOC single point with density of states (8 atoms, 81 k-points, 648-point k-mesh for the density of states): 51 s on 16 vCPUs (Intel Xeon).", "Together these used 88 vCPU-minutes."]}}